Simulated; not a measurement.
{"formula": "CuSi2P3", "space_group": "Cc", "property": "surface energy and band edges", "of": {"face": "(1 1 -1)", "terminations": ["2 P, with CuSi at 0.42 Å, 2 P at 1.58 Å and 2 Si at 1.92 Å beneath it as cut", "CuSi, with 2 P at 0.41 Å and 2 Si at 1.64 Å beneath it as cut"]}, "method": {"name": "r²SCAN on a slab, with HSE06 for the band edges that are marked so", "program": "dft", "known_error": "We haven't tested such a face's values against measurement."}, "notes": ["The surface stress is rough: in our test on one face of a metal, it went from 0.8 to 1.9 N/m with the mesh and the thickness.", "The cut breaks 6.6 Cu–P (2.25 to 2.26 Å) and 6.6 Si–P (2.21 to 2.29 Å) bonds per nm², for the two new faces together.", "The slab's two sides differ, so its energy and stress are their means, and any pair of numbers is in the order of the terminations.", "The slab is bare and stoichiometric. A learned potential (PET-OMat) chose its cut and starting positions, from which r²SCAN relaxed it, with its middle held. A reconstruction may have been missed."], "caution": "Some of these results are doubtful; see the notes after them.", "structure": {"cell": {"a": 6.383, "b": 11.104, "c": 6.389, "beta": 109.06}, "sites": [["Cu", "4a", 0, 0.0859, 0], ["Si", "4a", 0.0054, 0.249, 0.497], ["Si", "4a", 0.4834, 0.0824, 0.4958], ["P", "4a", 0.1176, 0.0832, 0.3729], ["P", "4a", 0.1245, 0.2526, 0.8769], ["P", "4a", 0.1267, 0.4183, 0.374]], "relaxed_in": "r²SCAN", "starting_structure": "a calculated one from the Alexandria database", "slab": {"atoms": 60, "thickness_A": 23.5, "surface_cell": {"a": 6.4, "b": 7.41, "gamma": 73.2}}}, "values": {"mean_surface_energy_J_per_m2": 1.04, "ionisation_energy_eV": null, "electron_affinity_eV": null, "mean_tensile_surface_stress_averaged_over_directions_N_per_m": 0.9, "outer_atoms_move_out_from_slab_middle_A": [{"P": {"least": -0.1, "greatest": 0.08}}, {"Cu": -0.4, "Si": -0.27}]}, "ground_state": {"method": "r²SCAN", "program": "dft", "energy_above_hull_meV_per_atom": 0, "magnetic_order": "none"}, "notes_on_the_results": {"notes": ["Once relaxed, the slab seems to have an electric field inside, which tilts its levels from one face to the other. So its levels are unreliable, and aren't given as values.", "Relaxing forms new P–P bonds of 2.27 Å.", "The slab has no gap, because its faces have states of their own or charge passes between them. Moments or a larger reconstruction could open a gap and lower the energy.", "The remaining notes are on the crystal's structure and ground state.", "At its size, the gap in r²SCAN is typically 20 to 40% too narrow, by our tests, and can be under half the real one."]}, "run_times": {"this_property": ["The learned potential PET-OMat, first guess at the structure, which DFT may not use (12 atoms): 9 s on 4 vCPUs (AMD EPYC).", "The learned potential PET-OMat, screening and relaxations of candidate slabs, 4 runs (at most 128 atoms): from 84 s (1 face) to 5.6 min (15 faces) on 16 vCPUs, summing to 12 min.", "r²SCAN relaxation in a fixed cell, 11 runs (cell with vacuum): from 17 s (24 atoms, 16 k-points, 6 steps) to 2.5 min (60 atoms, 30 k-points, 6 steps) on 16 vCPUs (AMD EPYC), summing to 11 min.", "r²SCAN single point, 24 runs: from 14 s (24 atoms, 16 k-points, cell with vacuum) to 5.3 min (72 atoms, 42 k-points, cell with vacuum) on 16 vCPUs, summing to 30 min.", "r²SCAN single point, 5 runs: from 19 s (12 atoms, 175 k-points) to 34 s (12 atoms, 160 k-points) on 4 vCPUs, summing to 2.2 min.", "r²SCAN single point with band energies, 2 runs (cell with vacuum): 48 s (36 atoms, 25 k-points, bands at 20 k-points) and 3.0 min (72 atoms, 42 k-points, bands at 17 k-points) on 16 vCPUs (AMD EPYC).", "r²SCAN single point with band energies, 2 runs (12 atoms, bands at 1 k-point): 15 s (80 k-points) and 17 s (100 k-points) on 4 vCPUs (Intel Xeon).", "HSE06 single point with band energies (12 atoms, 80 k-points, bands at 4 k-points): 33 s on 16 vCPUs (AMD EPYC).", "HSE06 single point, 4 runs (cell with vacuum): from 2.4 min (24 atoms, 9 k-points) to 26 min (48 atoms, 9 k-points) on 16 vCPUs (AMD EPYC), summing to 48 min.", "Together these used 28 vCPU-hours.", "These runs were for 5 cuts of its faces together."]}}